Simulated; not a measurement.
{"formula": "Rb4Ac3PuTe8", "space_group": "R-3m", "property": "Bader charges", "method": {"name": "r²SCAN+rVV10, with Bader's analysis of the density", "program": "our DFT code", "known_error": "In our tests on over 100 crystals, our DFT code's and VASP's mean charges of an element differed by 0.01 e in the median, and by about 0.3 e at most, in perchlorates, where our DFT code's match a calculation with all the electrons."}, "notes": ["A Bader charge is not an oxidation state: in a salt it's usually smaller, and in an alloy it also counts how the atoms share the space.", "Our own script averages the atoms' charges, and gives any maximum of the density on a bond between two like atoms of a non-metal or metalloid to those atoms.", "The values leave out spin–orbit coupling.", "The remaining notes are on the crystal's structure and ground state.", "A partly filled 5f shell has several states in r²SCAN, and a calculation can end in one that is up to 0.1 eV per atom above the lowest, with another gap and another ranking of the magnetic orders.", "With moments on an open 5f shell, the gap in r²SCAN+rVV10 was typically one to two thirds of HSE06's in our tests, both without spin–orbit coupling, which may narrow them.", "r²SCAN+rVV10 can choose the wrong magnetic order, or give one to a crystal that really has none."], "caution": "The crystal's structure or ground state is in some doubt; see the notes after the results.", "structure": {"cell": {"a": 9.585, "c": 25.278}, "sites": [["Rb", "3a", 0, 0, 0], ["Rb", "9e", 0.5, 0, 0], ["Ac", "9d", 0.5, 0, 0.5], ["Pu", "3b", 0, 0, 0.5], ["Te", "6c", 0, 0, 0.2397], ["Te", "18h", 0.1608, 0.8392, 0.5705]], "relaxed_in": "r²SCAN+rVV10", "starting_structure": "a calculated one from the Alexandria database"}, "values": {"mean_charges_e": {"Rb": 0.79, "Ac": 1.92, "Pu": 1.66, "Te": -1.32}, "mean_basin_volumes_Å3": {"Rb": 30.5, "Ac": 27.7, "Pu": 24.4, "Te": 55.1}}, "ground_state": {"method": "r²SCAN+rVV10", "program": "our DFT code", "energy_above_hull_meV_per_atom": 6, "magnetic_order": "ferromagnetic", "kind_of_order_is_decided_in_this_method": false}, "notes_on_the_results": {"notes": ["The remaining notes are on the crystal's structure and ground state.", "The ground state's moments on plutonium are the spins alone, without the orbital moments that spin–orbit coupling brings. The real moments on plutonium, and their order, may be quite different, or they may vanish."]}, "run_times": {"this_property": ["Our DFT code, r²SCAN+rVV10 single point with Bader charges (16 atoms, 72 k-points, spin-polarised): 2.4 min on 16 vCPUs (Intel Xeon)."]}}